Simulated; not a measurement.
{"formula": "Ag2CuTaTe4", "space_group": "P-42m", "property": "band gap", "method": {"name": "HSE06, without phonons or spin–orbit coupling, but for the values that name the coupling", "program": "dft", "known_error": "In our tests on nine compounds of Cu with an early transition metal, HSE06 was usually too wide, by 0.3 eV on average, and in two such oxides of Ag it was within 0.25."}, "notes": ["HSE06's band edges were sought on its k-mesh, at points where the ground state's bands lie at or near their edges, and where its own levels pointed to a narrower gap. So a place that symmetry doesn't fix is usually taken from those bands, and is only rough.", "The change that spin–orbit coupling makes to the gap is from HSE06 made self-consistent with it.", "Coordinates of k are in the reciprocal axes of the conventional cell."], "values": {"band_gap_eV": 1.75, "gap_type": "indirect", "valence_top_at": "A", "conduction_bottom_at": "X", "least_direct_gap_eV": 2.23, "least_direct_gap_at": "near k = (0.5, 0.5, 0.17)", "band_gap_with_spin_orbit_eV": 1.65, "least_direct_gap_with_spin_orbit_eV": 2.2}, "structure": {"cell": {"a": 6.309, "c": 5.967}, "sites": [["Ag", "2e", 0.5, 0, 0], ["Cu", "1b", 0.5, 0.5, 0.5], ["Ta", "1d", 0.5, 0.5, 0], ["Te", "4n", 0.2587, 0.2587, 0.2683]], "relaxed_in": "r²SCAN+rVV10", "starting_structure": "a calculated one, made by putting other elements into a structure from the Materials Project or the Crystallography Open Database and relaxing it with the learned potential PET-OMat"}, "ground_state": {"method": "r²SCAN+rVV10", "program": "dft", "energy_above_hull_meV_per_atom": 0, "band_gap_eV": 1.29, "band_gap_with_spin_orbit_eV": 1.21, "magnetic_order": "none"}, "run_times": {"this_property": ["HSE06 single point with band energies, 2 runs (8 atoms): 14 s (3×3×3 k-mesh, bands at 3 k-points) and 28 s (54 k-points, bands at 9 k-points) on 16 vCPUs (AMD EPYC).", "HSE06+SOC single point with band energies (8 atoms, 3×3×3 k-mesh, bands at 3 k-points): 3.9 min on 16 vCPUs (Intel Xeon).", "Together these used 74 vCPU-minutes."]}}